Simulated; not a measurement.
{"formula": "CsCoF4", "space_group": "P-1", "property": "band gap", "method": {"name": "HSE06, without phonons or spin–orbit coupling", "program": "dft", "known_error": "In our tests on 44 magnetic insulators of 3d metals, HSE06 missed the measured gap, mostly an edge of absorption, by 0.7 eV on average, and was usually too wide."}, "notes": ["Whether the gap is direct is judged in the zone of the magnetic cell, which is twice as large as the crystal's primitive cell and folds its bands.", "Excitations within a partly filled d shell can absorb light far below this gap.", "The remaining notes are on the crystal's structure and ground state.", "r²SCAN+U can choose the wrong magnetic order, or give one to a crystal that really has none."], "caution": "The crystal's structure or ground state is in some doubt; see the notes after the results.", "structure": {"cell": {"a": 5.06, "b": 6.771, "c": 7.302, "alpha": 112.76, "beta": 109.62, "gamma": 91.15}, "sites": [["Cs", "2i", 0.0578, 0.1739, 0.3415], ["Co", "2i", 0.3109, 0.604, 0.1256], ["F", "2i", 0.0531, 0.3081, 0.9774], ["F", "2i", 0.3059, 0.6163, 0.3749], ["F", "2i", 0.3386, 0.5343, 0.8498], ["F", "2i", 0.4832, 0.1151, 0.7541]], "relaxed_in": "r²SCAN+U (U = 2.3 eV on Co)", "starting_structure": "a calculated one from the Alexandria database"}, "values": {"band_gap_eV": 4.12, "gap_type": "direct", "least_direct_gap_eV": 4.12, "sizes_of_the_largest_moments_within_atomic_spheres_μB": {"Co": 3.11, "F": 0.19}}, "ground_state": {"method": "r²SCAN+U", "program": "dft", "energy_above_hull_meV_per_atom": 31, "band_gap_eV": 2.51, "magnetic_order": "antiferromagnetic"}, "notes_on_the_results": {"notes": ["The remaining notes are on the crystal's structure and ground state.", "The crystal lies 31 meV per atom above another structure of this formula, one from the Materials Project in space group I4/mcm."]}, "run_times": {"this_property": ["HSE06 single point with band energies (24 atoms, 18 k-points, bands at 7 k-points, spin-polarised): 94 s on 16 vCPUs (Intel Xeon)."]}}